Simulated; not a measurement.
{"formula": "Y2Si4CN6", "space_group": "P2_1/c", "property": "surface energy and band edges", "of": {"face": "(0 0 1)", "termination": "half a plane of N, with N at 0.12 Å beneath it as cut"}, "method": {"name": "r²SCAN on a slab, with HSE06 for the band edges that are marked so", "program": "dft", "known_error": "In our tests on ten faces, ionisation energies were on average 0.4 eV off in HSE06 and 0.8 in r²SCAN, and up to 1.1 and 1.7 too low (MgO), and seven faces' affinities 0.3 and 0.4 eV off on average, and up to 0.9 and 1.2; the surface energy is untested."}, "notes": ["The band edges are the crystal's own, and leave out the face's states in the gap.", "The cut leaves half of one plane on each side, and a face that ends in a whole plane can have very different values.", "The cut breaks 13.6 Y–N (2.34 to 2.88 Å) and 6.8 Si–N (1.72 to 1.74 Å) bonds per nm², besides 3.4 Y–N (3.30 Å) and 1.7 Y–Y (3.65 Å) contacts, for the two new faces together.", "The slab is bare and stoichiometric. A learned potential (PET-OMat) chose its cut and starting positions, from which r²SCAN relaxed it, with its middle held. A reconstruction may have been missed.", "The remaining notes are on the crystal's structure and ground state.", "The gap in r²SCAN is typically 20 to 30% too narrow, by our tests."], "caution": "Some of these results are doubtful; see the notes after them.", "values": {"surface_energy_J_per_m2": 2.27, "ionisation_energy_eV": 5.33, "electron_affinity_eV": 1.75, "ionisation_energy_hse06_eV": 5.82, "electron_affinity_hse06_eV": 1.47, "gap_at_face_eV": 2.39, "filled_surface_states_above_valence_top_eV": 0.5, "empty_surface_states_below_conduction_bottom_eV": 0.69, "tensile_surface_stress_averaged_over_directions_N_per_m": 3.2, "outer_atoms_move_out_from_slab_middle_A": {"N": -0.09}}, "structure": {"cell": {"a": 5.921, "b": 9.922, "c": 11.882, "beta": 119.63}, "sites": [["Y", "4e", 0.1562, 0.0875, 0.4185], ["Y", "4e", 0.1703, 0.066, 0.9053], ["Si", "4e", 0.1772, 0.2276, 0.659], ["Si", "4e", 0.2993, 0.706, 0.8238], ["Si", "4e", 0.3362, 0.7119, 0.5792], ["Si", "4e", 0.495, 0.5205, 0.2496], ["C", "4e", 0.4762, 0.7085, 0.2466], ["N", "4e", 0.0037, 0.2097, 0.0018], ["N", "4e", 0.0184, 0.2378, 0.2455], ["N", "4e", 0.2015, 0.054, 0.6371], ["N", "4e", 0.2603, 0.5361, 0.7788], ["N", "4e", 0.4405, 0.5441, 0.6016], ["N", "4e", 0.4614, 0.7155, 0.9901]], "relaxed_in": "r²SCAN", "starting_structure": "a calculated one from the Materials Project", "slab": {"atoms": 104, "thickness_A": 20.7, "surface_cell": {"a": 5.92, "b": 9.92, "gamma": 90.0}}}, "ground_state": {"method": "r²SCAN", "program": "dft", "energy_above_hull_meV_per_atom": 0, "magnetic_order": "none"}, "notes_on_the_results": {"notes": ["Relaxing forms new Si–N bonds of 1.81 Å in place of severed ones.", "It moves N atoms by up to 1.6 Å, so the values are of a face that has rearranged, and may no longer end as it was cut."]}, "run_times": {"this_property": ["The learned potential PET-OMat, first guess at the structure, which DFT may not use (52 atoms): 13 s on 4 vCPUs (AMD EPYC).", "The learned potential PET-OMat, screening and relaxations of candidate slabs, 4 runs: from 3.9 min (at most 128 atoms, 1 face) to 16 min (at most 200 atoms, 6 faces) on 16 vCPUs (AMD EPYC), summing to 35 min.", "r²SCAN relaxation in a fixed cell, 6 runs (6 k-points, cell with vacuum): from 23 s (52 atoms, 6 steps) to 89 s (156 atoms, 7 steps) on 16 vCPUs (AMD EPYC), summing to 5.3 min.", "r²SCAN single point, 12 runs: from 11 s (52 atoms, 36 k-points) to 71 s (156 atoms, 8 k-points, cell with vacuum) on 16 vCPUs (AMD EPYC), summing to 6.0 min.", "r²SCAN single point with band energies, 4 runs: from 8 s (52 atoms, 18 k-points, bands at 1 k-point) to 2.8 min (156 atoms, 8 k-points, bands at 22 k-points, cell with vacuum) on 16 vCPUs (AMD EPYC), summing to 6.4 min.", "r²SCAN single point with band energies (52 atoms, 8 k-points, bands at 1 k-point): 20 s on 4 vCPUs (AMD EPYC).", "HSE06 single point with band energies (52 atoms, 8 k-points, bands at 1 k-point): 39 s on 16 vCPUs (AMD EPYC).", "HSE06 single point, 3 runs (cell with vacuum): from 74 s (52 atoms, 6 k-points) to 2.4 min (104 atoms, 3 k-points) on 16 vCPUs (AMD EPYC), summing to 5.8 min.", "Together these used 16 vCPU-hours.", "These runs were for 3 cuts of its faces together."]}}